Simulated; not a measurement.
{"material": "amorphous In₄₄Zn₃₉Sn₁₇ oxide", "family": "amorphous oxide semiconductors", "design": {"base": "In", "second": "Zn", "second_percent": 39, "third": "Sn", "third_percent": 17, "fourth": null, "fourth_percent": 0}, "nominal_atomic_percent": {"In": 18.41, "O": 58.16, "Sn": 7.11, "Zn": 16.32}, "method": "One cell of this glass, which learned potentials quenched from the melt and DFT then relaxed. One cell's values scatter about the glass's. Springs kept the hot anions from pairing. So fast a quench leaves more disorder than a real glass has, and the composition may really crystallise or unmix. VASP then calculated the cells in r²SCAN+rVV10 at one k-point, without spin. A cell counts as relaxed if no force is over 0.15 eV/Å. A learned potential proposes how the ions follow a strain or a field, and directions in which it slides are pinned. That can leave one cell's modulus a fifth too high. The moduli are Voigt's averages, an upper bound. Neighbours are counted within 1.32 times the cation's usual distance to its three nearest anions, and their means are over the cations. The mean bond length averages each kind of bond's median. The formation energy is from the elements' crystals and molecules, whose runs had their own cutoff and k-meshes, with no correction. The electrons' responses are plain r²SCAN's. ε∞ is from our DFT code, by perturbation theory on a 3×3×3 mesh, with the cells as VASP had relaxed them. The ions' part of κ is VASP's, with Born charges from a finite field at one k-point. The spectrum is VASP's, of independent electrons on a 3×3×3 mesh, with the empty bands raised by HSE06's shift. Tauc's line is fitted where α is 30,000 to 200,000 per cm, and no gap is given where it ends well below the cells' lowest transitions. The index is at 633 nm, from our DFT code's ε∞, with that spectrum's dispersion.", "check_against_measurements": {"summary": "Against measurements on dense films and bulk glasses of oxides and oxynitrides, this method's mean error, and its root-mean-square error in a change, were: density 1% low and 5% (45 cases); Young's modulus 18% low and 21% (29 cases); index 1% high and 3% (34 cases); dielectric constant κ 3% low and 37% (76 cases); Tauc gap 13% low and 23% (31 cases, and 1 with no value). Over amorphous materials of all sorts, they were 1% high and 2% for 50 bond lengths, and 1% high and 13% for 53 coordination numbers. No formation energy or thermal conductivity was compared. Those cases had ε∞ from VASP's finite field at one k-point, so the index and κ with our DFT code's ε∞ haven't been compared with measurements.", "properties": {"density": {"bar": "met", "least_change_taken_as_resolved": "12%"}, "Young's modulus": {"bar": "missed, with an error in a change of 21% (23% among films), against a bar of 11% and 64% for predicting no change", "least_change_taken_as_resolved": "26%"}, "refractive index": {"bar": "missed, with an error in a change of 4.1% among films, against a bar of 3.5% and 19% for predicting no change", "least_change_taken_as_resolved": "7%"}, "dielectric constant κ": {"bar": "missed, with an error in a change of 37% (45% among films), against a bar of 15% and 90% for predicting no change", "least_change_taken_as_resolved": "57%"}, "mean bond length": {"bar": "missed, with an error in a change of 2.7% among films, against a bar of 2% and 22% for predicting no change", "least_change_taken_as_resolved": "4%"}, "mean coordination number": {"bar": "missed, with an error in a change of 13% (15% among films), against a bar of 10% and 69% for predicting no change", "least_change_taken_as_resolved": "17%"}}}, "atoms_in_the_cell": {"In": 18, "O": 57, "Sn": 7, "Zn": 16}, "density_g_per_cm3": 6.381, "youngs_modulus_gpa": 94.039, "mean_coordination": 5.098, "mean_bond_length_angstrom": 2.089, "formation_energy_ev_per_atom": -1.681, "static_dielectric_constant": 15.752, "refractive_index": 2.197, "bulk_modulus_gpa": 95.517, "shear_modulus_gpa": 35.197, "electronic_dielectric_constant": 4.471, "hse06_gap_between_levels_at_gamma_ev": 1.798, "failures": [], "structure_from_the_learned_potential": {"cubic_cell_side_angstrom": 10.861, "positions_angstrom": {"In": [[9.032, 10.722, 10.56], [4.903, 3.331, 8.514], [7.749, 10.516, 3.253], [6.932, 8.148, 5.826], [8.504, 2.792, 10.032], [4.448, 0.739, 4.56], [5.15, 8.344, 2.721], [9.725, 10.437, 6.716], [8.204, 6.643, 3.174], [0.936, 0.665, 4.637], [4.786, 6.601, 8.485], [7.364, 5.109, 7.013], [5.064, 0.461, 0.273], [3.99, 9.425, 7.878], [2.48, 3.196, 0.071], [6.119, 3.006, 2.331], [2.806, 8.417, 5.017], [1.329, 8.078, 8.416]], "O": [[1.005, 4.547, 10.619], [2.663, 1.844, 4.507], [5.396, 10.344, 9.187], [4.327, 7.074, 4.26], [0.843, 10.368, 2.706], [0.458, 6.25, 7.84], [9.301, 5.823, 10.593], [8.186, 6.954, 7.153], [5.21, 5.005, 7.021], [0.989, 9.509, 5.236], [0.125, 0.543, 10.693], [2.752, 7.82, 6.919], [7.034, 8.501, 3.781], [6.269, 2.001, 7.356], [7.259, 3.795, 0.73], [9.914, 3.421, 8.519], [7.643, 9.706, 7.21], [7.109, 1.132, 10.344], [1.953, 1.78, 1.581], [3.097, 4.671, 4.531], [6.961, 6.775, 1.412], [9.735, 7.125, 4.788], [5.449, 4.901, 2.711], [9.38, 9.999, 4.548], [0.519, 1.243, 6.644], [7.718, 2.153, 3.389], [8.869, 1.36, 6.05], [2.103, 10.273, 8.478], [6.896, 6.004, 4.952], [9.649, 7.956, 2.189], [4.874, 5.069, 10.028], [5.495, 3.091, 4.769], [9.033, 0.162, 1.738], [10.238, 8.776, 7.768], [4.762, 1.446, 2.266], [1.355, 7.149, 3.783], [3.006, 2.896, 7.607], [9.781, 2.812, 0.943], [3.744, 9.772, 3.572], [3.265, 10.121, 0.482], [0.933, 8.326, 10.542], [7.243, 4.243, 8.95], [6.171, 9.781, 1.462], [10.708, 2.064, 3.534], [8.398, 3.797, 5.839], [5.374, 8.039, 7.084], [3.428, 7.849, 9.367], [8.926, 0.719, 8.634], [0.473, 4.103, 5.651], [6.452, 0.301, 4.824], [3.785, 7.181, 1.594], [2.903, 4.443, 1.763], [3.692, 10.818, 6.333], [4.166, 2.234, 10.192], [8.633, 8.756, 10.362], [6.621, 7.184, 9.57], [9.738, 5.062, 2.865]], "Sn": [[6.935, 0.395, 8.335], [7.156, 2.153, 5.402], [7.205, 5.543, 10.608], [10.098, 2.869, 6.628], [10.716, 8.683, 3.713], [10.833, 1.191, 1.721], [5.052, 5.163, 4.715]], "Zn": [[2.757, 6.075, 2.992], [8.273, 8.244, 8.56], [1.621, 10.368, 10.299], [2.411, 1.045, 7.44], [6.854, 8.432, 0.276], [10.801, 5.044, 9.127], [4.5, 5.426, 1.045], [10.416, 4.718, 1.021], [10.094, 7.641, 0.326], [2.805, 8.12, 0.291], [0.107, 5.572, 4.405], [2.825, 3.036, 3.044], [2.373, 3.676, 6.006], [10.098, 7.07, 6.67], [9.224, 3.226, 3.016], [2.736, 10.791, 2.183]]}}, "structure_relaxed_by_dft": {"cubic_cell_side_angstrom": 10.811, "positions_angstrom": {"In": [[8.984, 10.62, 10.529], [4.85, 3.229, 8.457], [7.76, 10.487, 3.246], [6.856, 8.051, 5.82], [8.415, 2.793, 10.038], [4.425, 0.734, 4.502], [5.186, 8.301, 2.714], [9.733, 10.393, 6.67], [8.218, 6.659, 3.201], [0.871, 0.694, 4.574], [4.533, 6.431, 8.422], [7.279, 5.072, 7.079], [5.083, 0.43, 0.277], [4.024, 9.333, 7.911], [2.625, 3.307, 10.784], [6.026, 3.002, 2.38], [2.878, 8.472, 5.072], [1.339, 8.013, 8.4]], "O": [[1.032, 4.527, 10.515], [2.637, 1.84, 4.496], [5.489, 10.18, 9.186], [4.363, 7.096, 4.297], [0.878, 10.368, 2.656], [0.483, 6.189, 7.791], [9.315, 5.806, 10.552], [8.164, 6.88, 7.18], [5.136, 4.923, 6.956], [1.037, 9.501, 5.235], [0.112, 0.548, 10.586], [2.776, 7.674, 6.916], [7.045, 8.503, 3.8], [6.236, 1.951, 7.311], [7.182, 3.791, 0.79], [9.743, 3.431, 8.487], [7.636, 9.63, 7.094], [7.108, 1.123, 10.272], [1.985, 1.832, 1.479], [3.047, 4.687, 4.531], [6.985, 6.801, 1.475], [9.712, 7.142, 4.763], [5.362, 4.914, 2.677], [9.458, 10.072, 4.487], [0.508, 1.247, 6.605], [7.694, 2.196, 3.376], [8.823, 1.363, 6.022], [2.114, 10.182, 8.411], [6.877, 5.963, 4.936], [9.622, 7.993, 2.187], [4.219, 4.828, 9.893], [5.446, 3.08, 4.723], [9.015, 0.226, 1.725], [10.233, 8.713, 7.706], [4.749, 1.386, 2.266], [1.383, 7.156, 3.779], [2.986, 2.792, 7.539], [9.741, 2.859, 0.919], [3.754, 9.726, 3.517], [3.269, 10.078, 0.465], [0.903, 8.316, 10.511], [7.059, 4.231, 9.014], [6.167, 9.73, 1.426], [10.747, 2.174, 3.442], [8.324, 3.809, 5.86], [5.377, 7.909, 7.159], [3.378, 7.813, 9.382], [8.935, 0.6, 8.568], [0.46, 4.091, 5.639], [6.432, 0.324, 4.787], [3.818, 7.163, 1.584], [2.798, 4.481, 1.778], [3.702, 10.613, 6.244], [4.169, 2.072, 10.097], [8.486, 8.662, 10.288], [6.311, 6.947, 9.653], [9.767, 5.089, 2.84]], "Sn": [[6.951, 0.35, 8.261], [7.123, 2.167, 5.37], [7.295, 5.559, 10.683], [10.028, 2.874, 6.611], [10.743, 8.678, 3.686], [0.016, 1.245, 1.642], [5.009, 5.157, 4.705]], "Zn": [[2.772, 6.092, 2.984], [8.375, 8.25, 8.461], [1.65, 10.378, 10.232], [2.402, 0.959, 7.338], [6.629, 8.389, 0.131], [10.731, 5.002, 9.074], [4.437, 5.407, 0.974], [10.526, 4.721, 1.052], [10.034, 7.639, 0.343], [2.759, 8.113, 0.355], [0.183, 5.573, 4.395], [2.608, 3.073, 3.036], [2.358, 3.604, 5.955], [10.068, 6.981, 6.622], [9.183, 3.262, 2.951], [2.779, 0.018, 2.152]]}}, "run_times": ["r²SCAN response to a field in our DFT code, 4 runs (98 atoms): 27 to 37 s each on one H100."]}